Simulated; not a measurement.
{"formula": "FeGe", "space_group": "P6/mmm", "property": "relaxed structure and ground state", "method": {"name": "PBE", "program": "VASP 6.6.1", "in_general": "The crystal is relaxed with density functional theory in VASP, a plane-wave PAW code, using PBE, a GGA functional, with spin. DFT starts from a learned potential's guess (PET-MAD or PET-OMat) where that lies near the starting structure, and from the starting structure too where the guess goes far. A few collinear magnetic orders are tried wherever a moment survives, and the relaxation keeps the starting symmetry unless such an order lowers it. All this is at 0 K, for perfectly ordered crystals, without zero-point energy, spin–orbit coupling, a Hubbard U or long-range dispersion forces. VASP gives the energies, forces and stresses, and our own optimiser moves the atoms and the cell, with the stress corrected for the finite cutoff."}, "structure": {"cell": {"a": 4.958, "c": 4.07}, "sites": [["Fe", "3f", 0.5, 0, 0], ["Ge", "1a", 0, 0, 0], ["Ge", "2d", "1/3", "2/3", 0.5]], "relaxed_in": "PBE", "starting_structure": "a calculated one from the Materials Project", "before_relaxation": {"space_group": "P6/mmm", "cell": {"a": 4.998, "c": 4.116}, "sites": [["Fe", "3f", 0.5, 0, 0], ["Ge", "1a", 0, 0, 0], ["Ge", "2d", "1/3", "2/3", 0.5]]}}, "values": {"volume_Å3_per_atom": 14.44, "density_g_per_cm3": 7.38, "formation_energy_eV_per_atom": -0.122, "band_gap_eV": 0.0, "magnetic_order": "antiferromagnetic", "net_spin_moment_μB_per_formula_unit": 0.0, "largest_atomic_spin_moment_μB": 1.53}, "notes_on_the_results": {"notes": ["Relaxed FeGe: space group P6/mmm, 6 atoms in the primitive cell, 14.44 Å³ per atom, 7.38 g/cm³", "Neighbours: Fe has 4 Fe at 2.48 Å and 6 Ge (2 at 2.48 and 4 at 2.49 Å). Ge1 has 6 Fe at 2.48 Å. Ge2 has 6 Fe at 2.49 Å and 3 Ge at 2.86 Å.", "Formation energy: −0.122 eV per atom, from ferromagnetic bcc Fe (space group Im-3m) and Ge (space group Fd-3m).", "Magnetism: antiferromagnetic, with no net moment. Spins are parallel out to 2.48 Å, and opposed in all of the Fe–Fe pairs at 4.07 Å and in none at 4.29 Å. The spins form alternating (001) layers, 4.1 Å apart. The moments within atomic spheres, whose radii are about 0.4 of each atom's shortest bond and so grow with it, are Fe ±1.53, Ge1 ±0.08 μB.", "This is the lowest state found from 14 collinear starts. On the structure relaxed from parallel spins, rougher runs with fewer k-points give the states these energies in meV per Fe, by the share of Fe–Fe pairs that are opposed: this order (none at 2.48 Å, all at 4.05 Å and none at 4.30 Å), −12.8; parallel, 0; 1/3 at 2.48 Å, all at 4.05 Å and 2/3 at 4.30 Å, +72; 1/3 at 2.48 Å, none at 4.05 Å and 2/3 at 4.30 Å, +78. With each relaxed and with the full k-points, this state lies 10.6 meV per Fe below parallel spins. The list leaves out further states, from +110 up.", "Band gap (PBE): none, so it is a metal. The density of states at the Fermi level, averaged over about 0.1 eV, is 0.72 per eV per atom."]}, "run_times": {"this_calculation": ["VASP, PBE single point, 19 runs: from 18 s (6 atoms, 392 k-points, light settings) to 7.7 min (12 atoms, 196 k-points, spin-polarised, light settings) on 16 vCPUs, summing to 52 min.", "The learned potential PET-OMat, finite-difference Hessian to precondition DFT's relaxation, 6 runs: from 7 s (12 atoms) to 12 s (6 atoms) on 4 vCPUs (AMD EPYC), summing to 54 s.", "VASP, PBE relaxation, 6 runs (spin-polarised): from 69 s (6 atoms, 288 k-points, 2 steps) to 10 min (12 atoms, 144 k-points, 4 steps) on 16 vCPUs, summing to 31 min.", "VASP, PBE single point with band energies (12 atoms, 320 k-points, bands at 88 k-points, spin-polarised): 7.2 min on 16 vCPUs (Intel Xeon).", "Together these used 24 vCPU-hours."]}}